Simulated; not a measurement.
{"formula": "Li2AcBS4", "space_group": "I-42m", "property": "effective masses", "method": {"name": "r²SCAN without spin–orbit coupling or phonons, as the bare bands' conductivity masses, averaged over each edge's carriers at 300 K", "program": "The DFT code and BoltzTraP2 26.3.1", "known_error": "In our tests against HSE06 with spin–orbit coupling, r²SCAN's mean masses were 8% off for the electrons of 12 semiconductors and 13% off for the holes of nine, which were mostly too light."}, "notes": ["A carrier's mass is the harmonic mean over directions.", "The distance to the next band is the least at one k-point, among the states within 0.1 eV of the edge.", "Coordinates of k are in the reciprocal axes of the conventional cell.", "The remaining notes are on the crystal's structure and ground state.", "The gap in r²SCAN is typically 20 to 30% too narrow, by our tests."], "structure": {"cell": {"a": 6.359, "c": 7.511}, "sites": [["Li", "4d", 0, 0.5, 0.25], ["Ac", "2a", 0, 0, 0], ["B", "2b", 0, 0, 0.5], ["S", "8i", 0.1787, 0.1787, 0.3534]], "relaxed_in": "r²SCAN", "starting_structure": "a calculated one from the Alexandria database"}, "values": {"electron_mass_mₑ": 0.45, "electron_masses_by_direction_mₑ": {"in the ab plane": 0.52, "along c": 0.36}, "electron_density_of_states_mass_mₑ": 0.45, "effective_density_of_conduction_states_at_300_K_per_cm3": 7.7e+18, "conduction_bottom_at": "zone-boundary point k = (0, 0, 1)", "distance_to_the_next_conduction_band_eV": 2.17, "hole_mass_mₑ": 0.84, "hole_masses_by_direction_mₑ": {"in the ab plane": 0.76, "along c": 1.1}, "hole_density_of_states_mass_mₑ": 0.83, "effective_density_of_valence_states_at_300_K_per_cm3": 1.9e+19, "valence_top_at": "zone-boundary point k = (0, 0, 1)", "distance_to_the_next_valence_band_eV": 0.68}, "ground_state": {"method": "r²SCAN", "program": "dft", "energy_above_hull_meV_per_atom": 27, "magnetic_order": "none"}, "run_times": {"this_property": ["r²SCAN single point with band energies, 4 runs (8 atoms, 75 k-points): from 9 s (bands at 40 k-points) to 26 s (bands at 132 k-points) on 4 vCPUs (Intel Xeon), summing to 70 s.", "r²SCAN single point with band energies, 2 runs (8 atoms, 75 k-points, bands at 320 k-points): 17 to 20 s each on 16 vCPUs (Intel Xeon).", "BoltzTraP2, band interpolation and Boltzmann transport (8 atoms, 2 bands, 273 irreducible k-points): 10 s on 4 vCPUs (AMD EPYC).", "Together these used 15 vCPU-minutes."]}}